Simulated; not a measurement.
{"formula": "Rb2HfSi2O7", "space_group": "P2_1/m", "property": "relaxed structure and formation energy", "method": {"name": "r²SCAN", "program": "dft", "known_error": "On oxides and halides in our tests, it missed measured formation enthalpies by 0.07 eV per atom and volumes by 1% on average. Its competing phases and elements may have used any of our builds. Put on one zero, their energies agreed within 0.13 meV per atom in nine of ten, but about one magnetic run in fifty ended in another state."}, "notes": ["A learned potential took the relaxation's first steps, and DFT finished it. No distortion of lower symmetry was looked for, except any that an order of spins or orbitals brings, so the crystal may be unstable against one.", "The values with spin–orbit coupling rest on a further run, with no atom moved. All the others leave it out.", "The hull is built from a list of measured and predicted phases of these elements, in the same method. Most of those were relaxed by a learned potential and then loosely by DFT, which in a few left the potential's cell as it was.", "In our tests the cohesive energies of 22 transition metals missed by 0.4 eV per atom on average, and a compound carries its elements' errors in proportion.", "A label such as Rb1 counts that element's sites, in the structure's order.", "The formation energy is relative to bcc Rb, hcp Hf, diamond Si and O₂ molecules.", "Our list of phases has no other structure of this formula, so none was compared.", "The gap in r²SCAN is typically 20 to 30% too narrow, by our tests."], "values": {"formation_energy_eV_per_atom": -3.063, "energy_above_hull_meV_per_atom": 0, "cohesive_energy_eV_per_atom": 6.15, "band_gap_eV": 5.48, "gap_is_direct": true, "least_direct_gap_eV": 5.48, "density_g_per_cm3": 4.92, "volume_Å3_per_atom": 14.55, "magnetic_order": "none", "formation_energy_with_spin_orbit_eV_per_atom": -3.062, "band_gap_with_spin_orbit_eV": 5.47, "least_direct_gap_with_spin_orbit_eV": 5.47, "dimensions_of_bonding": 3, "is_polar": false, "nearest_neighbours_Å": {"Si–O": 1.61, "Hf–O": 2.06, "Rb–O": 2.91}, "neighbours": {"Rb1": "13 O at 2.92 to 3.62 Å and 3 Si (2 at 3.35 and 1 at 3.39 Å) [2 more O at 3.96 to 4.02 Å]", "Rb2": "12 O at 2.91 to 3.66 Å, 3 Si (1 at 3.21 and 2 at 3.26 Å) and 1 Rb at 3.66 Å [3 more O at 3.88 to 3.95 Å]", "Hf": "6 O (2 at 2.06, 1 at 2.07 and 3 at 2.10 Å) [HfO₆ octahedron, angles 88 to 94°]", "Si1 and Si2": "4 O at 1.61 to 1.66 Å [SiO₄ tetrahedron, angles 103 to 113°]", "O1": "2 Si at 1.65 and 1.66 Å (148° apart) and 3 Rb (1 at 2.91 and 2 at 3.19 Å)", "O2, O3 and O4": "1 Si at 1.61 to 1.62 Å, 1 Hf at 2.07 to 2.10 Å (Si–O–Hf 148 to 179°) and 3 Rb at 2.92 to 3.34 Å", "O5": "1 Si at 1.62 Å, 1 Hf at 2.06 Å (Si–O–Hf 166°) and 4 Rb (2 at 3.05 to 3.06 and 2 at 3.62 to 3.66 Å)"}, "shortest_distances_of_other_pairs_Å": {"Si–Si": 3.18, "Hf–Si": 3.57, "Rb–Hf": 3.79}, "lowest_mixture_of_other_formulas": [{"formula": "Rb2HfSi3O9", "space_group": "P6_3/m", "share_of_atoms": 0.714, "formation_energy_eV_per_atom": -3.089, "structure_is_from": "OQMD"}, {"formula": "Rb2Hf3O7", "space_group": "Pnma", "share_of_atoms": 0.143, "formation_energy_eV_per_atom": -3.273, "structure_is_by_analogy": true}, {"formula": "Rb2SiO3", "space_group": "P2_1/c", "share_of_atoms": 0.143, "formation_energy_eV_per_atom": -2.498, "structure_is_from": "the Materials Project"}], "energy_above_that_mixture_meV_per_atom": -33}, "structure": {"cell": {"a": 7.212, "b": 5.627, "c": 9.031, "beta": 107.71}, "sites": [["Rb", "2e", 0.185, 0.25, 0.0438], ["Rb", "2e", 0.3066, 0.25, 0.4682], ["Hf", "2e", 0.7705, 0.25, 0.2388], ["Si", "2e", 0.5682, 0.25, 0.8256], ["Si", "2e", 0.9054, 0.25, 0.6664], ["O", "2e", 0.691, 0.25, 0.6977], ["O", "2e", 0.7224, 0.25, 0.9979], ["O", "2e", 0.8478, 0.25, 0.4787], ["O", "4f", 0.0172, 0.0112, 0.7453], ["O", "4f", 0.4376, 0.0111, 0.7861]], "relaxed_in": "r²SCAN", "before_relaxation": {"source": "a guess, made by putting other elements into another crystal's structure, and relaxing or resizing it with learned potentials", "space_group": "P2_1/m", "cell": {"a": 7.215, "b": 5.627, "c": 9.073, "beta": 107.91}, "sites": [["Rb", "2e", 0.1801, 0.25, 0.0445], ["Rb", "2e", 0.3053, 0.25, 0.4707], ["Hf", "2e", 0.7682, 0.25, 0.2387], ["Si", "2e", 0.5713, 0.25, 0.8271], ["Si", "2e", 0.9062, 0.25, 0.6655], ["O", "2e", 0.6941, 0.25, 0.7003], ["O", "2e", 0.7255, 0.25, 0.9991], ["O", "2e", 0.845, 0.25, 0.4783], ["O", "4f", 0.0192, 0.0115, 0.7431], ["O", "4f", 0.4407, 0.0109, 0.7879]]}}, "notes_on_the_results": {"notes": ["Through its 6 O, Hf shares corners with 6 Si. Through its 4 O, each Si shares corners with 3 Hf and 1 Si (Si–O–Si 148°). That count leaves out Rb.", "The relaxed crystal is itself among the listed phases, one built by analogy with a form of Na₂HfSi₂O₇.", "No moments survive from a start with parallel spins.", "The band gap is direct, at Γ."]}, "run_times": {"relaxation_and_ground_state": ["The learned potential PET-MAD, first guess at the structure, which DFT may not use (24 atoms): 13 s on 4 vCPUs (AMD EPYC).", "r²SCAN single point, 2 runs (24 atoms): 7 s (18 k-points) and 14 s (24 k-points, spin-polarised) on 4 vCPUs (Intel Xeon).", "r²SCAN single point (24 atoms, 120 k-points): 14 s on 16 vCPUs (Intel Xeon).", "r²SCAN relaxation (24 atoms, 24 k-points, 5 steps): 9 s on 16 vCPUs (Intel Xeon).", "r²SCAN single point with band energies (24 atoms, 24 k-points, bands at 84 k-points): 25 s on 16 vCPUs (Intel Xeon).", "r²SCAN single point with band energies (24 atoms, 24 k-points, bands at 5 k-points): 10 s on 4 vCPUs (Intel Xeon).", "r²SCAN+SOC single point with band energies (24 atoms, 18 k-points, bands at 13 k-points): 13 s on 16 vCPUs (Intel Xeon).", "Together these used 19 vCPU-minutes."]}}